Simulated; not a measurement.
{"material": "amorphous SiO₂/largely crystalline HfO₂ with an oxide layer of Sr", "family": "dipole layers between amorphous silica and largely crystalline hafnia", "design": {"dopant": "Sr", "codopant": null, "share": 50}, "added_cations_1e14_per_cm2": {"Sr": 7.26}, "method": "Learned potentials made this structure. NEP89 quenched the two films, and PET-MAD relaxed them, and then, with every mass set to 25 u, melted the middle of the stack at 5000 K, held it at 3200 K for 4.5 ps, cooled it to 1400 K in 9 ps and then to 100 K, and relaxed it. r²SCAN at 500 eV (PAW, Γ point, dipole correction) then relaxed it for up to 12 steps, towards 0.12 eV/Å. Atoms tagged 0 stayed where the potentials put them, and those tagged 2 moved as one body. The undoped stacks' and crystalline oxides' values were calculated beforehand in the DFT code, with the same PAW files. A threshold shift is the vacuum step of a blank, which is the same stack with a layer of HfO₂, less this stack's.", "check_against_measurements": "This method missed its check: for six elements, differences between mean shifts were 0.32 V off, where 0.25 was allowed and predicting no change gives 0.44. That supports a large change's direction, and not its size. The other quantities are unchecked. Measured with Sr alone, in other stacks: the most negative of five caps of unknown dose (Kirsch et al., Applied Physics Letters, 2008), whose shifts were 0.25 to 0.6 V in size (Sivasubramani et al., VLSI Symposium 2007).", "limits": "There is no silicon channel, gate metal or fixed charge, and the layer was put at the interface by hand. The potentials have no explicit long-range electrostatics. PET-MAD's energies favour large dipoles more than r²SCAN's do, so it probably exaggerates differences between layers. The slab's free faces can set its gap. The melt's height is fixed by an assumed volume for each oxide, which the added thickness mostly repeats.", "note": "This is one small glass. Its step scatters from glass to glass by 0.6 to 1.2 V, depending on the layer, so only the mean of many is a prediction. A state's shares are as the DFT code divides it among the atoms, and another division would give other shares.", "zero_of_the_shifts": "The blank only adds HfO₂ to HfO₂, which should shift nothing, yet its vacuum step lies 0.26 ± 0.05 V from that of the stack with no layer, for an unknown cause. So the zero of these shifts is unsure by about that much, and those from the blank were mostly more negative than the measured ones.", "threshold_shift_of_all_cells_V": {"mean": -1.185, "standard_error": 0.085, "cells": 127, "mean_from_the_stack_with_no_layer": -0.909}, "r2SCAN": {"vacuum_step_hafnia_less_silica_eV": -2.083, "slab_gap_eV": 3.853, "highest_filled_state_shares": {"O": 0.94, "Si": 0.03, "Hf": 0.0, "Sr": 0.02}, "lowest_empty_state_shares": {"O": 0.47, "Si": 0.0, "Hf": 0.52, "Sr": 0.01}, "threshold_shift_V": 1.029, "largest_force_left_eV_per_angstrom": 0.111, "dopants": {"Sr": {"effective_coordination_number": 5.48, "oxygen_bond_angstrom": 2.512, "share_of_its_oxygens_on_Si": 0.52, "share_of_its_oxygens_on_Hf": 0.55}}, "Si_O_Si_bridges": 43, "oxygens_on_one_Si": 11, "O_O_bonds": 0}, "structure_from_the_learned_potentials": {"cell_angstrom": [10.5, 10.5, 29.0], "elements": "O Si O O O Si Si Si Si O O Si O O Si O O Si O O O Si O O O O O Si Si Si O O O O O Si O Si O Si O O O Si Si O O O Si Si O O Si O Si O O O O O O Si O O Si O O O O O O Si Hf O O Hf O Hf O Hf O O Hf O Hf O O O O O Hf Hf Hf O O Hf O O O Hf O Hf O Hf O O O O Hf Hf Hf Hf O Hf O O O Hf O O O O O Hf O Hf O O O O Hf O O O O Hf O O O O O Hf O O O Sr O O Sr Sr O Sr O O Sr O O Sr Sr Sr", "tags": "0001011010000111101011011110001101000101110000011001111010000110010101112222112111222211111122212211222211112211122221122121221111122111212222111111111111111111", "positions_angstrom": [[9.705, 2.914, 5.313], [5.353, 4.503, 6.724], [2.316, 9.972, 5.838], [4.972, 4.123, 10.808], [0.91, 6.389, 7.654], [10.099, 6.627, 11.685], [4.66, 1.69, 14.279], [0.956, 6.766, 6.055], [2.101, 5.452, 14.196], [6.154, 0.969, 7.92], [7.594, 1.298, 5.752], [10.492, 2.656, 8.464], [0.578, 3.699, 7.368], [7.514, 8.514, 10.018], [4.168, 2.728, 11.188], [1.929, 7.428, 9.983], [3.074, 8.492, 12.159], [9.18, 1.547, 6.09], [5.389, 9.929, 9.957], [6.654, 5.392, 6.345], [9.08, 1.877, 11.818], [1.859, 8.556, 11.164], [1.204, 1.643, 8.842], [9.819, 0.056, 10.056], [9.353, 6.662, 13.121], [4.566, 2.065, 12.642], [8.556, 4.284, 12.073], [7.882, 5.614, 7.35], [3.874, 9.891, 6.375], [2.011, 6.292, 8.84], [2.898, 4.478, 15.177], [6.592, 5.998, 10.156], [5.508, 2.968, 6.207], [2.713, 5.435, 12.582], [10.183, 0.298, 5.74], [0.75, 9.684, 6.304], [4.953, 0.424, 5.672], [7.808, 7.008, 9.637], [9.308, 1.839, 7.688], [1.962, 4.637, 11.329], [1.765, 9.993, 10.408], [2.548, 3.128, 11.405], [0.666, 5.363, 5.232], [6.073, 1.426, 6.354], [3.725, 6.947, 6.537], [9.153, 5.271, 6.506], [5.13, 4.514, 8.345], [2.302, 4.986, 9.74], [8.632, 3.163, 10.913], [10.303, 4.247, 6.047], [4.221, 5.457, 6.08], [9.84, 3.3, 9.801], [0.773, 0.104, 9.289], [7.501, 0.0, 11.562], [6.295, 4.369, 9.606], [3.804, 10.355, 7.939], [7.131, 3.073, 10.311], [2.442, 7.147, 5.601], [4.506, 8.368, 6.3], [0.769, 9.697, 7.937], [0.193, 8.203, 5.838], [6.519, 9.348, 10.969], [3.255, 1.354, 15.031], [7.91, 7.113, 8.001], [4.909, 0.551, 8.889], [0.488, 7.995, 11.875], [7.689, 4.542, 8.572], [4.333, 1.744, 9.875], [3.37, 6.848, 8.133], [5.601, 2.849, 15.014], [9.219, 6.637, 10.336], [9.134, 0.265, 11.52], [0.931, 6.674, 23.33], [0.923, 2.672, 21.762], [0.931, 5.197, 21.946], [4.429, 1.42, 23.342], [4.426, 0.929, 18.723], [4.464, 8.357, 19.478], [2.681, 5.523, 23.762], [0.777, 2.779, 19.397], [6.199, 3.734, 20.083], [0.584, 4.722, 14.212], [6.178, 4.083, 22.236], [6.181, 0.272, 23.768], [0.927, 1.417, 23.342], [7.927, 10.45, 21.948], [8.225, 9.577, 18.005], [1.229, 1.367, 18.094], [9.47, 1.576, 19.245], [9.498, 6.922, 19.612], [6.936, 3.702, 16.117], [5.906, 5.323, 18.694], [7.929, 6.673, 23.333], [4.426, 7.921, 21.754], [0.929, 10.452, 21.94], [9.094, 4.754, 13.878], [2.678, 2.714, 23.716], [7.924, 2.673, 21.756], [9.795, 9.377, 20.12], [9.993, 0.078, 17.841], [6.182, 7.963, 23.71], [7.928, 1.422, 23.34], [4.43, 10.448, 21.953], [2.679, 4.081, 22.24], [1.293, 6.42, 18.572], [0.56, 3.925, 17.758], [2.653, 9.004, 20.066], [7.965, 4.612, 18.103], [6.179, 9.335, 22.238], [9.678, 9.338, 22.226], [8.046, 8.381, 19.595], [4.37, 2.643, 19.56], [0.833, 9.109, 17.865], [4.43, 6.668, 23.337], [2.673, 7.966, 23.707], [9.671, 2.717, 23.718], [7.925, 7.923, 21.747], [9.966, 5.571, 18.197], [2.596, 3.434, 20.045], [9.68, 5.528, 23.76], [4.428, 5.197, 21.947], [5.615, 0.379, 14.501], [9.679, 7.968, 23.697], [7.416, 6.938, 16.371], [4.426, 2.669, 21.757], [2.678, 9.334, 22.232], [7.156, 2.251, 17.642], [9.687, 4.054, 20.027], [8.595, 3.118, 15.074], [6.202, 9.195, 20.102], [0.853, 8.058, 19.58], [9.68, 0.273, 23.758], [6.179, 5.522, 23.761], [9.411, 6.684, 16.631], [4.406, 6.411, 19.32], [8.041, 2.937, 19.359], [2.674, 0.271, 23.761], [5.86, 5.544, 16.693], [7.928, 5.2, 21.945], [0.931, 7.922, 21.744], [6.176, 2.714, 23.711], [9.677, 4.085, 22.241], [9.978, 0.345, 15.924], [7.569, 5.444, 14.97], [0.472, 5.239, 11.508], [6.174, 10.438, 17.129], [6.953, 7.128, 18.43], [4.558, 3.922, 18.094], [4.431, 6.727, 11.002], [3.164, 5.956, 17.042], [2.117, 6.971, 14.763], [1.215, 2.687, 15.636], [9.728, 10.137, 12.857], [4.334, 8.649, 17.553], [0.074, 8.473, 14.438], [5.875, 8.386, 12.053], [6.825, 8.509, 15.498], [2.832, 10.457, 17.178], [4.714, 8.706, 14.033], [8.095, 0.806, 14.255]]}, "structure_after_r2SCAN": {"cell_angstrom": [10.5, 10.5, 29.0], "elements": "O Si O O O Si Si Si Si O O Si O O Si O O Si O O O Si O O O O O Si Si Si O O O O O Si O Si O Si O O O Si Si O O O Si Si O O Si O Si O O O O O O Si O O Si O O O O O O Si Hf O O Hf O Hf O Hf O O Hf O Hf O O O O O Hf Hf Hf O O Hf O O O Hf O Hf O Hf O O O O Hf Hf Hf Hf O Hf O O O Hf O O O O O Hf O Hf O O O O Hf O O O O Hf O O O O O Hf O O O Sr O O Sr Sr O Sr O O Sr O O Sr Sr Sr", "tags": "0001011010000111101011011110001101000101110000011001111010000110010101112222112111222211111122212211222211112211122221122121221111122111212222111111111111111111", "positions_angstrom": [[9.705, 2.914, 5.313], [5.353, 4.503, 6.724], [2.316, 9.972, 5.838], [4.945, 4.155, 10.771], [0.91, 6.389, 7.654], [10.097, 6.7, 11.596], [4.567, 1.831, 14.095], [0.956, 6.766, 6.055], [2.019, 5.496, 14.02], [6.154, 0.969, 7.92], [7.594, 1.298, 5.752], [10.492, 2.656, 8.464], [0.578, 3.699, 7.368], [7.393, 8.542, 9.949], [4.11, 2.765, 11.061], [1.982, 7.399, 10.013], [3.093, 8.528, 12.159], [9.18, 1.547, 6.09], [5.339, 10.011, 10.043], [6.654, 5.392, 6.345], [9.039, 1.917, 11.772], [1.893, 8.574, 11.147], [1.204, 1.643, 8.842], [9.826, 0.074, 10.027], [9.301, 6.741, 12.999], [4.547, 2.052, 12.459], [8.478, 4.364, 11.89], [7.882, 5.614, 7.35], [3.874, 9.891, 6.375], [2.011, 6.292, 8.84], [2.838, 4.49, 14.941], [6.595, 6.001, 10.149], [5.508, 2.968, 6.207], [2.656, 5.49, 12.442], [10.183, 0.298, 5.74], [0.75, 9.684, 6.304], [4.953, 0.424, 5.672], [7.775, 7.045, 9.618], [9.308, 1.839, 7.688], [1.906, 4.651, 11.228], [1.792, 9.995, 10.376], [2.492, 3.146, 11.344], [0.666, 5.363, 5.232], [6.073, 1.426, 6.354], [3.725, 6.947, 6.537], [9.153, 5.271, 6.506], [5.13, 4.514, 8.345], [2.273, 4.941, 9.652], [8.576, 3.165, 10.823], [10.303, 4.247, 6.047], [4.221, 5.457, 6.08], [9.831, 3.311, 9.777], [0.785, 0.109, 9.275], [7.526, -0.01, 11.557], [6.282, 4.376, 9.585], [3.804, 10.355, 7.939], [7.072, 3.021, 10.239], [2.442, 7.147, 5.601], [4.506, 8.368, 6.3], [0.769, 9.697, 7.937], [0.193, 8.203, 5.838], [6.496, 9.375, 10.984], [3.133, 1.483, 14.761], [7.91, 7.113, 8.001], [4.909, 0.551, 8.889], [0.511, 8.037, 11.838], [7.689, 4.542, 8.572], [4.274, 1.804, 9.748], [3.37, 6.848, 8.133], [5.403, 3.081, 14.779], [9.225, 6.764, 10.259], [9.148, 0.3, 11.484], [0.984, 7.14, 22.869], [0.976, 3.138, 21.301], [0.984, 5.663, 21.485], [4.482, 1.886, 22.882], [4.41, 1.3, 18.389], [4.497, 8.716, 19.046], [2.734, 5.99, 23.302], [0.832, 3.188, 19.006], [6.23, 4.212, 19.682], [0.498, 4.788, 14.012], [6.232, 4.549, 21.775], [6.234, 0.738, 23.308], [0.981, 1.883, 22.881], [7.98, 10.917, 21.487], [8.254, 10.015, 17.618], [1.298, 1.692, 17.841], [9.519, 2.022, 18.913], [9.524, 7.336, 19.146], [6.713, 3.994, 15.844], [5.959, 5.783, 18.271], [7.983, 7.139, 22.872], [4.479, 8.387, 21.294], [0.982, 10.918, 21.48], [8.992, 4.83, 13.686], [2.731, 3.18, 23.256], [7.978, 3.14, 21.296], [9.853, 9.796, 19.668], [10.031, 0.478, 17.571], [6.235, 8.429, 23.249], [7.982, 1.888, 22.88], [4.483, 10.914, 21.493], [2.732, 4.548, 21.78], [1.305, 6.751, 18.191], [0.613, 4.275, 17.341], [2.69, 9.399, 19.583], [7.954, 4.982, 17.67], [6.232, 9.801, 21.777], [9.731, 9.804, 21.766], [8.086, 8.791, 19.152], [4.444, 3.043, 19.119], [0.81, 9.427, 17.413], [4.483, 7.134, 22.877], [2.726, 8.432, 23.247], [9.725, 3.184, 23.258], [7.978, 8.389, 21.287], [9.989, 5.907, 17.792], [2.689, 3.916, 19.538], [9.733, 5.994, 23.299], [4.482, 5.663, 21.486], [5.541, 0.57, 14.454], [9.733, 8.435, 23.237], [7.444, 7.241, 15.918], [4.479, 3.136, 21.296], [2.731, 9.8, 21.772], [7.102, 2.567, 17.415], [9.736, 4.513, 19.589], [8.359, 3.279, 14.872], [6.231, 9.607, 19.643], [0.885, 8.417, 19.13], [9.734, 0.74, 23.297], [6.233, 5.988, 23.3], [9.43, 6.953, 16.179], [4.411, 6.768, 18.926], [8.058, 3.351, 18.983], [2.728, 0.738, 23.3], [5.742, 6.054, 16.304], [7.982, 5.667, 21.484], [0.985, 8.389, 21.283], [6.229, 3.18, 23.251], [9.73, 4.551, 21.781], [10.015, 0.82, 15.69], [7.435, 5.631, 14.652], [0.426, 5.29, 11.383], [6.164, 10.824, 16.876], [7.02, 7.526, 17.994], [4.824, 4.193, 17.565], [4.454, 6.73, 11.037], [3.091, 5.947, 16.782], [2.028, 6.988, 14.64], [1.106, 2.768, 15.3], [9.773, 10.206, 12.814], [4.433, 9.02, 17.125], [0.048, 8.508, 14.38], [5.882, 8.408, 12.079], [7.118, 8.888, 15.073], [2.824, 10.738, 16.853], [4.681, 8.877, 14.01], [8.043, 0.848, 14.136]]}, "run_times": ["melt and quench of 2 cells with the learned potential PET-MAD, 64 runs (160 atoms): 2,060 to 5,392 s each on 4 vCPUs (AMD EPYC, Intel Xeon).", "r²SCAN relaxation, 127 runs (160 atoms): 83 to 706 s each on 16 vCPUs (AMD EPYC, Intel Xeon).", "HSE06 single point, 4 runs (160 atoms): 406 to 810 s each on 16 vCPUs (AMD EPYC, Intel Xeon)."]}